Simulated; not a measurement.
{"formula": "Ca2Cu3Al9", "space_group": "C2/c", "property": "relaxed structure and formation energy", "method": {"name": "r²SCAN", "program": "dft", "known_error": "On alloys and other crystals with few anions or none in our tests, it missed measured formation enthalpies by 0.05 eV per atom and volumes by 1.5% on average. Its competing phases and elements may have used any of our builds. Put on one zero, their energies agreed within 0.13 meV per atom in nine of ten, but about one magnetic run in fifty ended in another state."}, "notes": ["A learned potential took the relaxation's first steps, and DFT finished it. No distortion of lower symmetry was looked for, except any that an order of spins or orbitals brings, so the crystal may be unstable against one.", "The hull is built from a list of measured and predicted phases of these elements, in the same method. Most of those were relaxed by a learned potential and then loosely by DFT, which in a few left the potential's cell as it was.", "In our tests the cohesive energies of 22 transition metals missed by 0.4 eV per atom on average, and a compound carries its elements' errors in proportion.", "The states at the Fermi level are averaged over about 0.1 eV.", "A label such as Cu1 counts that element's sites, in the structure's order.", "The formation energy is relative to fcc Ca, fcc Cu and fcc Al.", "Our list of phases has no other structure of this formula, so none was compared."], "values": {"formation_energy_eV_per_atom": -0.226, "energy_above_hull_meV_per_atom": 90, "cohesive_energy_eV_per_atom": 3.67, "band_gap_eV": 0.0, "states_at_fermi_level_per_eV_per_atom": 0.38, "unenhanced_sommerfeld_coefficient_mJ_per_K2_per_mol_of_atoms": 0.9, "density_g_per_cm3": 3.62, "volume_Å3_per_atom": 16.84, "magnetic_order": "none", "dimensions_of_bonding": 3, "is_polar": false, "nearest_neighbours_Å": {"Cu–Al": 2.55, "Ca–Al": 3.05}, "neighbours": {"Ca": "11 Al at 3.05 to 3.17 Å and 6 Cu at 3.38 to 3.50 Å", "Cu1 and Cu2": "8 Al at 2.55 to 2.63 Å and 4 Ca at 3.38 to 3.50 Å", "Al1": "2 Cu at 2.59 Å, 6 Al (2 at 2.70, 2 at 2.77 and 2 at 2.97 Å) and 2 Ca at 3.12 Å", "Al2 and Al5": "3 Cu at 2.55 to 2.63 Å, 5 Al at 2.73 to 2.92 Å and 3 Ca at 3.05 to 3.08 Å", "Al3": "3 Cu (1 at 2.57 and 2 at 2.62 Å), 8 Al at 2.67 to 3.24 Å and 2 Ca at 3.16 and 3.17 Å", "Al4": "2 Cu at 2.56 and 2.60 Å, 8 Al at 2.70 to 3.24 Å and 2 Ca at 3.09 and 3.15 Å [distorted icosahedron]"}, "lowest_mixture_of_other_formulas": [{"formula": "CaCu2Al5", "space_group": "Immm", "share_of_atoms": 0.857, "formation_energy_eV_per_atom": -0.323, "structure_is_from": "Alexandria"}, {"formula": "CaAl2", "space_group": "Fd-3m", "share_of_atoms": 0.107, "formation_energy_eV_per_atom": -0.363, "structure_is_from": "the Materials Project"}, {"formula": "Al", "share_of_atoms": 0.036}], "energy_above_that_mixture_meV_per_atom": 90}, "structure": {"cell": {"a": 13.197, "b": 7.523, "c": 10.507, "beta": 115.28}, "sites": [["Ca", "8f", 0.1702, 0.0825, 0.2495], ["Cu", "4c", 0.25, 0.25, 0], ["Cu", "8f", 0.0868, 0.2408, 0.502], ["Al", "4e", 0, 0.3703, 0.25], ["Al", "8f", 0.0591, 0.084, 0.9262], ["Al", "8f", 0.0978, 0.4146, 0.0448], ["Al", "8f", 0.1012, 0.3192, 0.7464], ["Al", "8f", 0.2242, 0.4173, 0.4298]], "relaxed_in": "r²SCAN", "before_relaxation": {"source": "a calculated one from the Alexandria database", "space_group": "C2/c", "cell": {"a": 13.245, "b": 7.591, "c": 10.588, "beta": 114.84}, "sites": [["Ca", "8f", 0.1691, 0.0829, 0.2497], ["Cu", "4c", 0.25, 0.25, 0], ["Cu", "8f", 0.0865, 0.2422, 0.5024], ["Al", "4e", 0, 0.3714, 0.25], ["Al", "8f", 0.0591, 0.0842, 0.9264], ["Al", "8f", 0.0999, 0.4152, 0.0514], ["Al", "8f", 0.1025, 0.3176, 0.7475], ["Al", "8f", 0.2245, 0.4171, 0.4291]]}}, "notes_on_the_results": {"notes": ["No moments survive from a start with parallel spins."]}, "run_times": {"relaxation_and_ground_state": ["The learned potential PET-MAD, first guess at the structure, which DFT may not use (28 atoms): 8 s on 4 vCPUs (AMD EPYC).", "r²SCAN single point, 4 runs (28 atoms): from 8 s (72 k-points, light settings) to 34 s (200 k-points) on 16 vCPUs (Intel Xeon), summing to 90 s.", "r²SCAN relaxation, 2 runs (28 atoms): 36 s (100 k-points, 7 steps) and 70 s (200 k-points, 4 steps) on 16 vCPUs (Intel Xeon).", "r²SCAN single point with band energies (28 atoms, 108 k-points, bands at 154 k-points): 44 s on 16 vCPUs (Intel Xeon).", "Together these used 65 vCPU-minutes."]}}